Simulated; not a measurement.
{"title": "Ru dissolved in hexagonal MoC", "series": ["Guests in hexagonal MoC, between the sites", "Guests in hexagonal MoC, on the C site", "Guests in hexagonal MoC, on the Mo site", "Ru in conducting carbides, between the sites", "Ru in conducting carbides, on a metal's site", "Ru in conducting carbides, on a non-metal's site"], "method": "Plane-wave PAW DFT in our DFT code, in a neutral periodic cell of the ideal crystal, of fixed size, at 0 K, with no zero-point energy or spin–orbit coupling. The learned potential PET-OMat-S 1.0 proposed starting structures, and gives none of the values. r²SCAN relaxed them with quicker settings: a 2×2×2 k-mesh, a smearing of 0.2 eV, coarser grids, larger cores for a host's late metals, and plane waves that fade out around 390 eV. r²SCAN's energies are single points at those structures, on a 6×6×6 mesh (interpolated from a coarser one) with that cutoff at 450 eV and a search for lower electronic and magnetic states, and are extrapolated from a smearing of 0.1 eV to none. PBEsol, RPBE and optB86b-vdW gave single points on the coarse mesh, with spin only where r²SCAN has moments and with those structures stretched to each one's own lattice, and take r²SCAN's correction for the mesh. As a second code, VASP repeated r²SCAN's single points on the coarse mesh, at 600 eV and with its own PAW datasets, and takes the same correction. It's left out where its run seems to have lost the guest's moment, or didn't converge.", "definitions": "A solution energy is that of putting one guest atom in the crystal, and is positive where that costs energy. The guest comes from hexagonal close-packed Ru. A removed host atom goes to a reservoir at either of two limits. Each is where the host meets that pure element (body-centred cubic Mo; diamond) or, if that comes first, where the other element's vacancies cost nothing. Each method has its own limits, which are named as in r²SCAN. These are outer bounds, which ignore antisites, the host's other compounds and any that the guest would form. A relaxation volume is by how much the defect would swell the crystal at a fixed shape (which the bulk modulus also assumes), from the cell's pressure. The strain energy is roughly what that swelling would take off the solution energy, and hasn't been taken off. A route's highest saddle includes the making of any vacancy, and so is its activation energy in equilibrium, along its easiest direction. Routes and sites that aren't listed aren't compared, and may be lower.", "known_errors": "These solution energies haven't been checked against measurements. Interstitials' barriers in compounds haven't been checked against measurements. In compounds, activation energies were on average 51% off the measured ones, and 9 of 10 were too high. That misses our mark for the values. In tests, a final mesh 1.6 times as dense moved 9 solution energies by 0.03 eV on average (0.9% of their size, and 0.06 eV at most). Cells of twice the size moved 15 solution energies by 0.05 eV on average (1.4% of their size, and 0.19 eV at most). VASP in our DFT code's place moved 9 solution energies by 0.01 eV on average (0.3% of their size, and 0.03 eV at most).", "doubts": ["Some of these results are doubtful; see the notes after them."], "host": {"name": "hexagonal MoC", "structure": "WC type", "space_group": "P-6m2 (187)", "r²SCAN lattice constants, Å": [2.912, 2.912, 2.817], "r²SCAN bulk modulus, GPa": 365, "supercell": "128 sites, at least 11.27 Å from their images", "formation energy, eV per atom": {"r²SCAN": -0.21, "PBEsol": -0.23, "RPBE": -0.18, "optB86b-vdW": -0.23, "r²SCAN in VASP": -0.21}, "r²SCAN mean Bader charges, e": {"Mo": 1.34, "C": -1.34}, "r²SCAN chemical potentials, in eV from the pure elements'": {"Mo-rich": {"Mo": 0.0, "C": -0.43}, "C-rich": {"Mo": -0.43, "C": 0.0}}}, "sites": {"on the Mo site": {"solution energy, eV": {"against pure Mo": {"r²SCAN": 0.97, "PBEsol": 0.93, "RPBE": 0.94, "optB86b-vdW": 0.98, "r²SCAN in VASP": 0.97}, "Mo-rich": {"r²SCAN": 0.97, "PBEsol": 0.93, "RPBE": 0.94, "optB86b-vdW": 0.98, "r²SCAN in VASP": 0.97}, "C-rich": {"r²SCAN": 0.54, "PBEsol": 0.48, "RPBE": 0.57, "optB86b-vdW": 0.53, "r²SCAN in VASP": 0.54}}, "agreement": "r²SCAN, PBEsol, RPBE and optB86b-vdW put its value against pure Mo from 0.93 to 0.98 eV, a spread of 5% of r²SCAN's value.", "in r²SCAN": {"guest's nearest atoms' distances, Å": {"C": [2.18, 2.18, 2.18, 2.18, 2.19, 2.19], "Mo": [2.81, 2.81]}, "guest's Bader charge, e": 0.58, "guest's Bader volume, Å³": 12.4, "guest's moment, μB": 0.0, "relaxation volume, Å³": -1.5, "those distances in the perfect crystal, Å": {"C": [2.19, 2.19, 2.19, 2.19, 2.19, 2.19], "Mo": [2.82, 2.82]}, "guest's distance from the site, Å": 0.0, "largest move of a host atom, Å": 0.02, "strain energy of the fixed cell, eV": 0.0, "atoms around the guest (x y z from it, Å)": "C -1.46 -0.84 1.39; C 1.46 -0.84 1.39; C 1.46 -0.84 -1.39; C -1.46 -0.84 -1.39; C 0.00 1.69 1.39; C 0.00 1.69 -1.39; Mo 0.00 0.00 2.81; Mo 0.00 0.00 -2.81; Mo 1.46 -2.51 0.00; Mo -1.46 -2.51 0.00; Mo 2.90 0.00 0.00; Mo -2.90 0.00 0.00; Mo -1.45 2.52 0.00; Mo 1.45 2.52 0.00"}}, "on the C site": {"solution energy, eV": {"against pure C": {"r²SCAN": 6.92, "PBEsol": 7.11, "RPBE": 6.67, "optB86b-vdW": 6.91, "r²SCAN in VASP": 6.94}, "Mo-rich": {"r²SCAN": 6.5, "PBEsol": 6.66, "RPBE": 6.3, "optB86b-vdW": 6.46, "r²SCAN in VASP": 6.51}, "C-rich": {"r²SCAN": 6.92, "PBEsol": 7.11, "RPBE": 6.67, "optB86b-vdW": 6.91, "r²SCAN in VASP": 6.94}}, "agreement": "r²SCAN, PBEsol, RPBE and optB86b-vdW put its value against pure C from 6.67 to 7.11 eV, a spread of 6% of r²SCAN's value.", "in r²SCAN": {"guest's nearest atoms' distances, Å": {"Mo": [2.28, 2.28, 2.28, 2.55, 2.55, 2.55], "C": [2.33]}, "guest's Bader charge, e": -0.4, "guest's Bader volume, Å³": 13.9, "guest's moment, μB": 0.0, "relaxation volume, Å³": 14.3, "those distances in the perfect crystal, Å": {"Mo": [2.19, 2.19, 2.19, 2.19, 2.19, 2.19], "C": [2.82, 2.82]}, "guest's distance from the site, Å": 0.42, "largest move of a host atom, Å": 0.34, "strain energy of the fixed cell, eV": 0.18, "atoms around the guest (x y z from it, Å)": "Mo -1.73 1.00 -1.08; Mo 1.73 1.00 -1.08; Mo 0.00 -2.01 -1.08; C 0.00 0.00 -2.33; Mo -1.51 0.87 1.86; Mo 1.51 0.87 1.86; Mo 0.00 -1.74 1.86; C -1.47 -2.57 0.43; C 1.47 -2.57 0.43; C -2.96 0.02 0.43; C -1.49 2.56 0.43; C 2.96 0.02 0.43; C 1.49 2.56 0.43; C 0.00 0.00 3.22"}}, "added, as an interstitial": {"solution energy, eV": {"r²SCAN": 9.06, "PBEsol": 8.96, "RPBE": 8.76, "optB86b-vdW": 8.96, "r²SCAN in VASP": 9.08}, "agreement": "r²SCAN, PBEsol, RPBE and optB86b-vdW put it from 8.76 to 9.06 eV, a spread of 3% of r²SCAN's value.", "in r²SCAN": {"form": "The guest lies off the sites, 0.95 Å from the nearest. Empty or shared site: C (0.9 Å from the guest). An atom of C (2.3 Å from the guest) lies off the sites, 1.55 Å from an atom of C.", "guest's nearest atoms' distances, Å": {"C": [2.17, 2.18, 2.26], "Mo": [2.32, 2.32, 2.33, 2.33, 2.81, 2.81]}, "guest's Bader charge, e": -0.29, "guest's Bader volume, Å³": 13.1, "guest's moment, μB": 0.0, "relaxation volume, Å³": 18.3, "atoms around the guest (x y z from it, Å)": "C -2.11 0.50 0.00; C -0.68 -2.07 0.00; C 2.21 -0.47 0.00; Mo -0.76 1.54 1.56; Mo -0.76 1.54 -1.56; Mo 0.88 -1.41 1.64; Mo 0.88 -1.41 -1.64; Mo -2.12 -1.19 1.42; Mo -2.12 -1.19 -1.42; Mo 2.20 1.34 1.45; Mo 2.20 1.34 -1.45; C 0.80 0.52 2.87; C 0.80 0.52 -2.87; C 2.34 -2.02 0.00; C -0.69 3.09 0.00", "strain energy of the fixed cell, eV": 0.29}}}, "compared": {"Mo-rich": {"lowest of these sites": {"r²SCAN": "Mo site", "PBEsol": "Mo site", "RPBE": "Mo site", "optB86b-vdW": "Mo site", "r²SCAN in VASP": "Mo site"}, "each route's highest saddle over the guest on its lowest site, eV": {"as an interstitial": {"r²SCAN": 9.11, "PBEsol": 9.3, "RPBE": 8.81, "optB86b-vdW": 9.04, "r²SCAN in VASP": 9.13}, "by Mo vacancies": {"r²SCAN": 9.03, "PBEsol": 9.5, "RPBE": 8.54, "optB86b-vdW": 9.19, "r²SCAN in VASP": 9.04}, "by C vacancies": {"r²SCAN": 8.98, "PBEsol": 8.95, "RPBE": 8.4, "optB86b-vdW": 8.75, "r²SCAN in VASP": 9.01}}, "lowest of these routes": {"r²SCAN": "by C vacancies", "PBEsol": "by C vacancies", "RPBE": "by C vacancies", "optB86b-vdW": "by C vacancies", "r²SCAN in VASP": "by C vacancies"}}, "C-rich": {"lowest of these sites": {"r²SCAN": "Mo site", "PBEsol": "Mo site", "RPBE": "Mo site", "optB86b-vdW": "Mo site", "r²SCAN in VASP": "Mo site"}, "each route's highest saddle over the guest on its lowest site, eV": {"as an interstitial": {"r²SCAN": 9.54, "PBEsol": 9.75, "RPBE": 9.17, "optB86b-vdW": 9.49, "r²SCAN in VASP": 9.56}, "by Mo vacancies": {"r²SCAN": 8.6, "PBEsol": 9.05, "RPBE": 8.17, "optB86b-vdW": 8.74, "r²SCAN in VASP": 8.61}, "by C vacancies": {"r²SCAN": 10.26, "PBEsol": 10.3, "RPBE": 9.51, "optB86b-vdW": 10.1, "r²SCAN in VASP": 10.3}}, "lowest of these routes": {"r²SCAN": "by Mo vacancies", "PBEsol": "by Mo vacancies", "RPBE": "by Mo vacancies", "optB86b-vdW": "by Mo vacancies", "r²SCAN in VASP": "by Mo vacancies"}}}, "notes_on_the_results": {"doubts": ["In r²SCAN the guest and a vacancy on the C sites still attract by 0.21 eV when 5.04 Å apart. If that comes from the cell's size, that site's solution, binding and activation energies are off by up to as much.", "The route by C vacancies has doubts, which its own record lists."]}, "run_times": ["r²SCAN relaxation of the perfect supercell, in our DFT code (128 atoms): 54 s on 16 vCPUs (AMD EPYC).", "r²SCAN single points at the full cutoff, on the fine mesh with a search for lower electronic states, and on the coarse mesh, in our DFT code, 6 runs (128 to 129 atoms): 450 to 1,729 s each on 16 vCPUs (AMD EPYC, Intel Xeon).", "single points in PBEsol, RPBE, optB86b-vdW, in our DFT code, 4 runs (128 to 129 atoms): 96 to 604 s each on 8 vCPUs (AMD EPYC, Intel Xeon).", "relaxations of a reference crystal or molecule in each functional, in our DFT code, 8 runs (1 to 8 atoms): 5 to 15 s each on 8 vCPUs (AMD EPYC).", "a search for single sites' forms with the learned potential PET-OMat-S 1.0, which only proposes structures, 2 runs (128 atoms): 52 to 116 s each on 4 vCPUs (AMD EPYC).", "r²SCAN relaxations of one site, in our DFT code, 2 runs (128 atoms): 209 to 245 s each on 8 vCPUs (AMD EPYC).", "a search for forms and paths with the learned potential PET-OMat-S 1.0, which only proposes structures (129 atoms): 9,899 s on 8 vCPUs (AMD EPYC).", "a stretch of the search for the lowest path, which is many r²SCAN relaxations and elastic bands, in our DFT code, 10 runs (129 atoms): 1,423 to 4,372 s each on 16 vCPUs (AMD EPYC, Intel Xeon).", "single points in HSE06, in our DFT code (129 atoms): 47 s on one H100."]}